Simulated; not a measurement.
{"formula": "TmAgTe2", "space_group": "P-3m1", "property": "orbital make-up of the electronic states", "method": {"name": "r²SCAN+rVV10, with Löwdin's projections of the states", "program": "our DFT code", "known_error": "In our tests on 61 crystals, our DFT code and VASP agreed within 0.05 eV on a centre and 1 point on a share nine times in ten, but another choice of orbitals often changes a share by 10 to 60% of itself, and typically moves a centre by 0.1 eV, or by 0.3 for an early metal's d and 0.7 for a metal's p."}, "notes": ["Our DFT code projects the states on free atoms' orbitals, made orthogonal by Löwdin's method, and our own script averages over energy, so counts and shares are approximate.", "A shell's centre is the mean energy of the middle 80% of its filled states, over all its element's atoms, and its marks are the means around their 10% and 90% points. Its count includes its share of the bonds, so a formally empty shell has one too.", "Energies are from the valence-band top, and states are counted down to −12 eV, or −17 for Tm 5d, Te 5s and Te 5p. A shell may have gaps between its marks, so its centre is a mean and needn't be a level. Weight in a distant band can pull a mark far out, and the centre too.", "The shares of the highest filled and the lowest empty state are means over any states that are degenerate with them. Those within 0.3 eV can differ, since a flatter band nearby can outweigh that state.", "The rest of the states lies in shells that aren't named, such as most elements' outer s, or in no orbital, as between the atoms. Most metals' empty p shells aren't projected on, so their neighbours' counts and shares take in part of that weight.", "The d shell of Tm is wide enough to take in part of the neighbours' states, so its weight in the filled states can be too high.", "These states are calculated without spin–orbit coupling, which would split Te 5p.", "The remaining notes are on the crystal's structure and ground state.", "Tm is calculated as trivalent, with its 4f electrons held in the core, so their moment and levels are left out. Its PAW file is pslibrary's, regenerated with an added f projector that was set by agreement with VASP.", "Tm's empty 4f level may really lie below the conduction band, and narrow the gap.", "r²SCAN+rVV10 puts Cu's and Ag's filled d levels too high, so such a compound's gap is typically 0.6 to 1.1 eV too narrow, and can close.", "With spin–orbit coupling a gap in r²SCAN+rVV10 is usually too narrow, so it needn't be nearer the real one than the gap without.", "The ground state's values with spin–orbit coupling are our DFT code's without it, plus the changes that VASP finds in r²SCAN, since our DFT code can't add it with our PAW files that hold 4f electrons in the core."], "caution": "The crystal's structure or ground state is in some doubt; see the notes after the results.", "structure": {"cell": {"a": 4.289, "c": 6.942}, "sites": [["Ag", "1a", 0, 0, 0], ["Tm", "1b", 0, 0, 0.5], ["Te", "2d", "1/3", "2/3", 0.2472]], "relaxed_in": "r²SCAN+rVV10", "starting_structure": "a calculated one from the Materials Project"}, "values": {"filled_shells": {"Ag 4d": {"electrons_per_atom": 9.9, "centre_eV": -4.15, "lower_mark_eV": -4.8, "upper_mark_eV": -2.6}, "Tm 5d": {"electrons_per_atom": 2.0, "centre_eV": null, "lower_mark_eV": null, "upper_mark_eV": -1.1}, "Te 5s": {"electrons_per_atom": 1.7, "centre_eV": -11.21, "lower_mark_eV": -11.7, "upper_mark_eV": -9.1}, "Te 5p": {"electrons_per_atom": 4.6, "centre_eV": -2.77, "lower_mark_eV": -4.8, "upper_mark_eV": -0.9}}, "shares_within_0.3_eV_of_the_valence_band_top_percent": {"Te 5p": 83, "Ag 4d": 11, "Tm 5d": 3, "the rest": 2}, "shares_within_0.3_eV_of_the_conduction_band_bottom_percent": {"Tm 5d": 67, "Te 5p": 13, "Te 5s": 2, "Ag 4d": 2, "the rest": 16}, "shares_of_the_highest_filled_state_percent": {"Te 5p": 86, "Ag 4d": 13, "the rest": 1}, "shares_of_the_lowest_empty_state_percent": {"Tm 5d": 84, "Te 5p": 7, "the rest": 9}}, "ground_state": {"method": "r²SCAN+rVV10", "program": "our DFT code", "energy_above_hull_meV_per_atom": 5, "magnetic_order_without_4f_moments": "none"}, "notes_on_the_results": {"notes": ["Part of Tm 5d lies far down, among the s bands, which pull its lower mark down to −9.8 eV, and can pull its centre too, which comes out at −3.26 eV, so neither is given as a value.", "The remaining notes are on the crystal's structure and ground state.", "The ground state's band edges weren't searched for again with spin–orbit coupling, so its gap with that may be too wide."]}, "run_times": {"this_property": ["Our DFT code, r²SCAN+rVV10 single point with density of states (4 atoms, 320 k-points, 1,800-point k-mesh for the density of states): 20 s on 4 vCPUs (AMD EPYC)."]}}